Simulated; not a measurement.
{"formula": "Ca2Ir3O8", "space_group": "C2/m", "property": "electric field gradients and quadrupole couplings", "method": {"name": "r²SCAN", "program": "dft", "known_error": "These runs use the DFT code's usual PAW data, as the ground state did."}, "notes": ["The gradients are for atoms at rest. Vzz is the tensor's principal value of largest size. A coupling is the size of eQVzz/h, for the isotope's tabulated quadrupole moment Q (Stone, IAEA, INDC(NDS)-0833, 2021). A site's number counts its element's sites in the structure's order.", "Spin–orbit coupling is left out, which can move the gradients at and beside Ir. In our tests it moved some heavy elements' by next to nothing, and Bi's in Bi₂Se₃ by over half.", "The gradient at Ir depends on how its open d shell is filled, which spin–orbit coupling, left out here, can change. In our tests on four salts of Fe with nearly degenerate d orbitals, the splittings were mostly 1.6 to 3 times too large.", "The remaining notes are on the crystal's structure and ground state.", "The magnetic orders were compared without spin–orbit coupling, which is strong on Ir, and can change which is lowest.", "r²SCAN can choose the wrong magnetic order, or give one to a crystal that really has none."], "caution": "Some of these results are doubtful; see the notes after them.", "structure": {"cell": {"a": 10.878, "b": 6.293, "c": 5.288, "beta": 111.01}, "sites": [["Ca", "4i", 0.2787, 0, 0.8392], ["Ir", "2a", 0, 0, 0], ["Ir", "4h", 0, 0.2556, 0.5], ["O", "4i", 0.0979, 0, 0.4154], ["O", "4i", 0.4003, 0, 0.5577], ["O", "8j", 0.1051, 0.2216, 0.8951]], "relaxed_in": "r²SCAN", "starting_structure": "a calculated one from the Alexandria database"}, "values": {"sites": {"Ca": {"Vzz_1e21_V_per_m2": -1.52, "asymmetry": 0.17, "isotope": "43Ca", "quadrupole_coupling_size_MHz": 1.5, "highest_NQR_line_MHz": 0.321}, "Ir1": {"Vzz_1e21_V_per_m2": -10.9, "asymmetry": 0.33, "Vzz_axis": "towards a neighbouring O", "isotope": "191Ir", "quadrupole_coupling_size_MHz": 216, "highest_NQR_line_MHz": 110}, "Ir2": {"Vzz_1e21_V_per_m2": -14.2, "asymmetry": 0.81, "Vzz_axis": "at 65° to its shortest bond (to O)", "isotope": "191Ir", "quadrupole_coupling_size_MHz": 281, "highest_NQR_line_MHz": 155}, "O1": {"Vzz_1e21_V_per_m2": -6.27, "asymmetry": 0.09, "isotope": "17O", "quadrupole_coupling_size_MHz": 3.88, "highest_NQR_line_MHz": 1.16}, "O2": {"Vzz_1e21_V_per_m2": 6.15, "asymmetry": 0.2, "isotope": "17O", "quadrupole_coupling_size_MHz": 3.8, "highest_NQR_line_MHz": 1.13}, "O3": {"Vzz_1e21_V_per_m2": -6.99, "asymmetry": 0.87, "isotope": "17O", "quadrupole_coupling_size_MHz": 4.33, "highest_NQR_line_MHz": 1.17}}}, "ground_state": {"method": "r²SCAN", "program": "dft", "energy_above_hull_meV_per_atom": 55, "magnetic_order": "antiferromagnetic"}, "notes_on_the_results": {"notes": ["By Löwdin's projections in the DFT code, Ir1's d orbitals hold 7.08 electrons, and dxy + dx²−y² − (dxz + dyz)/2 − dz² is −0.30, with z along the axis of Vzz; Ir2's d orbitals hold 7.05 electrons, and dxy + dx²−y² − (dxz + dyz)/2 − dz² is −0.08, with z along the axis of Vzz. These counts move charge from anions to cations, so they compare only between sites with like neighbours, and to about 0.03 electron. A positive imbalance makes Vzz more positive, but uneven p orbitals, which aren't counted, often outweigh it.", "The gradient at Ir1 and Ir2 is less sure than the known error says.", "The gradients are those of the magnetic state, whose order, uneven filling of the orbitals or slight distortion can give a site a gradient or an asymmetry that the structure's symmetry forbids. Where it makes a site's atoms differ, the largest is given. Vzz runs from −6.99 to +6.46 at O3. An NQR line leaves out the hyperfine field of that order, which would split it.", "Where the asymmetry is near 1, Vzz's sign and axis say little.", "The remaining notes are on the crystal's structure and ground state.", "In its magnetic order, a distortion strains the crystal by up to 0.6% and shifts atoms by up to 0.02 Å, which is averaged out in the structure that is given.", "Without a U, the gap in r²SCAN of a compound with moments on an open d shell can be several times too narrow.", "We don't give the band gap with spin–orbit coupling, which is in doubt."]}, "run_times": {"this_property": ["r²SCAN single point with electric field gradients (26 atoms, 256 k-points, spin-polarised): 3.0 min on 16 vCPUs (Intel Xeon).", "r²SCAN single point (26 atoms, 256 k-points, spin-polarised): 3.3 min on 16 vCPUs (AMD EPYC).", "Together these used 1.7 vCPU-hours."]}}